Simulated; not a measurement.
{"formula": "PbCrO4", "space_group": "P2_1/c", "property": "an insulator's quasiparticle gap, as photoemission measures it", "method": {"name": "G₀W₀, starting from the crystal as relaxed in r²SCAN", "program": "dft", "settings": {"start": "HSE06"}, "as_run": ["G₀W₀ from HSE06, by the DFT code, on the structure that r²SCAN relaxed in the DFT code, with the screening's full dependence on frequency and without spin–orbit coupling or phonons."], "by_quantity": ["band gap, least direct gap: G₀W₀ from HSE06"], "in_general": "One step of many-body perturbation theory corrects a starting functional's band edges for screened exchange and correlation. Excitons, phonons and spin–orbit coupling, which usually lower absorption edges, are left out. Started from r²SCAN it averaged 0.1 eV above 24 simple solids' measured gaps, and started from HSE06 0.3, scattering by 0.2. Those tests extrapolated the basis, where this calculation takes the DFT code's correction for it, and their errors needn't hold where compact d or f levels form a band edge. The DFT code calculates the quasiparticle levels. Our own scripts extrapolate them in k-points, apply the DFT code's correction for the incomplete basis, interpolate the corrections onto the crystal's denser bands, and for heavy atoms may estimate spin–orbit coupling from its effect in r²SCAN."}, "notes": ["G₀W₀ from HSE06, by the DFT code, on the structure that r²SCAN relaxed in the DFT code, with the screening's full dependence on frequency and without spin–orbit coupling or phonons."], "caution": "Some of these results are doubtful; see the notes after them.", "structure": {"cell": {"a": 6.805, "b": 7.437, "c": 8.741, "beta": 127.18}, "sites": [["Pb", "4e", 0.1803, 0.1406, 0.2825], ["Cr", "4e", 0.3206, 0.6649, 0.2013], ["O", "4e", 0.1437, 0.6556, 0.6267], ["O", "4e", 0.1936, 0.509, 0.2486], ["O", "4e", 0.3472, 0.5995, 0.0333], ["O", "4e", 0.3983, 0.2113, 0.1125]], "relaxed_in": "r²SCAN", "starting_structure": "a measured one from the Crystallography Open Database"}, "values": {"band_gap_by_G₀W₀_from_HSE06_in_eV": 3.48, "least_direct_gap_by_G₀W₀_from_HSE06_in_eV": 3.55, "excess_of_the_least_direct_gap_over_the_band_gap_by_G₀W₀_from_HSE06_in_eV": 0.07}, "notes_on_the_results": {"notes": ["Band gap by G₀W₀: 3.48 eV, indirect, from a point near k = (0.45, 0, −0.29) to the zone-boundary point k = (0.5, 0, 0). At their nearest, the two edges' k-points lie 0.30 Å⁻¹ apart. The least direct gap is 3.55 eV, at a point near k = (0.48, 0.01, −0.17). Here k is in the reciprocal axes of the conventional cell.", "In HSE06, G₀W₀'s two edge states lie 2.85 eV apart. The quasiparticles' weights Z are 0.78 at the top and 0.76 at the bottom.", "Convergence: 20 k-points, with the screening and the empty bands cut off at 100 eV, give an unconverged 3.81 eV between the final edge states. Extrapolating the mesh, from 8 and 20 points, changes that by −0.02 eV. The DFT code's own correction for the incomplete basis, taken from two further runs on that finer mesh, one without it and one with it and with the program's own choice of bands and screening cutoff, changes those states' separation by −0.31 eV. An edge lies between the mesh's points, where the correction is interpolated. The numerical error is about ±0.25 eV, mostly from the basis. That error's share from the basis isn't measured for this crystal, but is taken as 40% of the correction, and at least 0.25 eV.", "The compact d levels of Cr converge very slowly with the basis in GW, so where they form a band edge, the gap rests on the DFT code's correction for that basis, and may be off by a few tenths of an eV. But its accuracy isn't established for Cr, where the error may be larger. Spin–orbit coupling narrows r²SCAN's gap by 0.07 eV."], "on_the_method": {"caveats": ["The compact d levels of Cr converge very slowly with the basis in GW, so where they form a band edge, the gap rests on the DFT code's correction for that basis, and may be off by a few tenths of an eV. But its accuracy isn't established for Cr, where the error may be larger.", "An edge lies between the mesh's points, where the correction is interpolated. The numerical error is about ±0.25 eV, mostly from the basis. That error's share from the basis isn't measured for this crystal, but is taken as 40% of the correction, and at least 0.25 eV."], "uncertainty_of_the_calculation": {"band gap": "0.25 eV"}}}, "run_times": {"this_calculation": ["G₀W₀@HSE06 quasiparticle energies with their ground state (24 atoms, 2×2×2 k-mesh, 904 bands, 100 eV screening cutoff): 11 min on 16 vCPUs (AMD EPYC).", "G₀W₀@HSE06 quasiparticle energies with their ground state (24 atoms, 20 k-points, 904 bands, 100 eV screening cutoff): 12 min on 60 vCPUs (AMD EPYC).", "G₀W₀@HSE06 quasiparticle energies without the basis correction, with their ground state (24 atoms, 20 k-points, 904 bands, 100 eV screening cutoff): 2.5 min on 16 vCPUs (Intel Xeon).", "G₀W₀@HSE06 quasiparticle energies with the basis correction, with their ground state (24 atoms, 20 k-points, 597 bands, 101 eV screening cutoff): 3.7 min on 16 vCPUs (Intel Xeon).", "r²SCAN single point with band energies, 2 runs (24 atoms, 36 k-points): 16 s (bands at 5 k-points) and 23 s (bands at 2 k-points) on 4 vCPUs.", "r²SCAN+SOC single point with band energies (24 atoms, 36 k-points, with a search for the band edges over many further k-points): 17 min on 16 vCPUs (Intel Xeon).", "Together these used 21 vCPU-hours."]}}